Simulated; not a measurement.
{"formula": "K2SrThSe4", "space_group": "P2/m", "property": "orbital make-up of the electronic states", "method": {"name": "r²SCAN+rVV10, with Löwdin's projections of the states", "program": "our DFT code", "known_error": "In our tests on 61 crystals, our DFT code and VASP agreed within 0.05 eV on a centre and 1 point on a share nine times in ten, but another choice of orbitals often changes a share by 10 to 60% of itself, and typically moves a centre by 0.1 eV, or by 0.3 for an early metal's d and 0.7 for a metal's p."}, "notes": ["Our DFT code projects the states on free atoms' orbitals, made orthogonal by Löwdin's method, and our own script averages over energy, so counts and shares are approximate.", "A shell's centre is the mean energy of the middle 80% of its filled states, over all its element's atoms, and its marks are the means around their 10% and 90% points. Its count includes its share of the bonds, so a formally empty shell has one too.", "Energies are from the valence-band top, and states are counted down to −12 eV, or −17 for K 3p, Th 6d and Se 4p. A shell may have gaps between its marks, so its centre is a mean and needn't be a level. Weight in a distant band can pull a mark far out, and the centre too.", "The shares of the highest filled and the lowest empty state are means over any states that are degenerate with them. Those within 0.3 eV can differ, since a flatter band nearby can outweigh that state.", "In reality the 5f states of Th are much changed by spin–orbit coupling and by correlation, which are left out, so their figures are only a rough guide.", "The rest of the states lies in shells that aren't named, such as most elements' outer s, or in no orbital, as between the atoms. Most metals' empty p shells aren't projected on, so their neighbours' counts and shares take in part of that weight.", "The empty d shell of Sr is projected on for the shares, and not for the counts.", "The d shells of Sr and Th are wide enough to take in part of the neighbours' states, so their weight in the filled states can be too high.", "The f shell of Th is empty in the free atom, so its count is mixed in from other states, and its weight in the filled states depends much on the projection.", "r²SCAN puts the empty f levels of Th too low, so their share of the lowest empty states can be too high.", "These states are calculated without spin–orbit coupling, which would split Se 4p, Th 5f and Th 6d.", "The remaining notes are on the crystal's structure and ground state.", "The gap in r²SCAN+rVV10 is typically 20 to 30% too narrow, by our tests."], "structure": {"cell": {"a": 7.622, "b": 4.398, "c": 7.946, "beta": 108.4}, "sites": [["K", "1a", 0, 0, 0], ["K", "1e", 0.5, 0.5, 0], ["Sr", "1f", 0, 0.5, 0.5], ["Th", "1g", 0.5, 0, 0.5], ["Se", "2m", 0.2583, 0, 0.7158], ["Se", "2n", 0.2768, 0.5, 0.2862]], "relaxed_in": "r²SCAN+rVV10", "starting_structure": "a calculated one from the Alexandria database"}, "values": {"filled_shells": {"K 3p": {"electrons_per_atom": 6.0, "centre_eV": -12.93, "lower_mark_eV": -13.3, "upper_mark_eV": -12.5}, "Th 6d": {"electrons_per_atom": 2.3, "centre_eV": null, "lower_mark_eV": null, "upper_mark_eV": -1.1}, "Th 5f": {"electrons_per_atom": 0.6, "centre_eV": -0.83, "lower_mark_eV": -3.4, "upper_mark_eV": -0.3}, "Se 4p": {"electrons_per_atom": 5.0, "centre_eV": -1.2, "lower_mark_eV": -2.3, "upper_mark_eV": -0.4}}, "shares_within_0.3_eV_of_the_valence_band_top_percent": {"Se 4p": 91, "Th 5f": 4, "Th 6d": 2, "Sr 4d": 1, "the rest": 2}, "shares_within_0.3_eV_of_the_conduction_band_bottom_percent": {"Th 6d": 68, "Se 4p": 7, "Th 5f": 6, "Sr 4d": 5, "the rest": 15}, "shares_of_the_highest_filled_state_percent": {"Se 4p": 92, "Th 5f": 6, "the rest": 1}, "shares_of_the_lowest_empty_state_percent": {"Th 6d": 69, "Sr 4d": 9, "Se 4p": 6, "the rest": 16}}, "ground_state": {"method": "r²SCAN+rVV10", "program": "our DFT code", "energy_above_hull_meV_per_atom": 10, "magnetic_order": "none"}, "notes_on_the_results": {"notes": ["Part of Th 6d lies far down, among the s bands, which pull its lower mark down to −11.1 eV, and can pull its centre too, which comes out at −2.76 eV, so neither is given as a value.", "The highest energy at which K 3p holds most of the states is −12.50 eV, and the next band begins 0.55 eV above that."]}, "run_times": {"this_property": ["Our DFT code, r²SCAN+rVV10 single point with density of states, 2 runs (8 atoms, 96 k-points, 832-point k-mesh for the density of states): 32 to 36 s each on 16 vCPUs (Intel Xeon).", "Of these, the runs added for the analysis of the shells (methods run: r²SCAN+rVV10) used 9.6 vCPU-minutes.", "Of these, the runs added for the analysis of the band edges (methods run: r²SCAN+rVV10) used 8.5 vCPU-minutes.", "A calculation may also rest on runs that weren't added for it."]}}